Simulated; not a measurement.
{"formula": "C15H11N3O4S", "space_group": "P2_1", "property": "spin–orbit splittings at the band edges", "method": {"name": "r²SCAN with spin–orbit coupling", "program": "dft", "known_error": "In our tests on 11 semiconductors with no atom heavier than tellurium, r²SCAN's split-off energies were typically 5% under the measured ones (in Carrier and Wei, arXiv:cond-mat/0403409), while its gaps are usually too narrow, and its spin splittings have had only one test against measurement (Sakano et al., arXiv:1205.3005)."}, "notes": ["The bands, and so the gap, were made self-consistent with spin–orbit coupling, with no atom moved.", "Coordinates of k are in the reciprocal axes of the conventional cell."], "caution": "The crystal's structure or ground state is in some doubt; see the notes after the results.", "values": {"r²SCAN_gap_without_the_coupling_eV": 1.62, "r²SCAN_gap_with_the_coupling_eV": 1.62, "valence_top_at": "zone-boundary point k = (0.5, 0, 0)", "conduction_bottom_at": "zone-boundary point k = (0.5, 0, 0)", "valence_spin_splitting_meV": 0, "valence_spin_splitting_coefficient_α_eV_Å": "under 0.05", "conduction_spin_splitting_meV": 0, "conduction_spin_splitting_coefficient_α_eV_Å": "under 0.05"}, "structure": {"cell": {"a": 4.916, "b": 20.095, "c": 6.859, "beta": 99.56}, "sites": [["C", "2a", 0.0011, 0, 0.4636], ["C", "2a", -0.0226, 0.2495, 0.6263], ["C", "2a", 0.0121, 0.4649, 0.7117], ["C", "2a", 0.0684, 0.2682, 0.4557], ["C", "2a", 0.0891, 0.1937, 0.7341], ["C", "2a", 0.1878, 0.9171, 0.2756], ["C", "2a", 0.2126, 0.9857, 0.6199], ["C", "2a", 0.2706, 0.2296, 0.3834], ["C", "2a", 0.2864, 0.1552, 0.6673], ["C", "2a", 0.3516, 0.6468, 0.7449], ["C", "2a", 0.3977, 0.902, 0.4313], ["C", "2a", 0.3778, 0.1712, 0.4868], ["C", "2a", 0.3724, 0.2456, 0.2087], ["C", "2a", 0.4099, 0.9368, 0.607], ["C", "2a", 0.4385, 0.7044, 0.8548], ["H", "2a", -0.0158, 0.3114, 0.3718], ["H", "2a", 0.0244, 0.1808, 0.8725], ["H", "2a", 0.1516, 0.5379, 0.5214], ["H", "2a", 0.1832, 0.7774, 0.3199], ["H", "2a", 0.1717, 0.4748, 0.837], ["H", "2a", 0.2056, 0.6132, 0.7968], ["H", "2a", 0.3006, 0.2904, 0.1276], ["H", "2a", 0.3567, 0.7157, 0.9881], ["H", "2a", 0.3943, 0.5896, 0.2475], ["H", "2a", 0.4297, 0.4267, 0.268], ["H", "2a", 0.4516, 0.3642, 0.5861], ["O", "2a", 0.0219, 0.5564, 0.1349], ["O", "2a", 0.0148, 0.392, 0.0446], ["O", "2a", 0.3692, 0.8431, 0.0742], ["O", "2a", 0.4288, 0.0018, 0.9889], ["N", "2a", 0.18, 0.8816, 0.0886], ["N", "2a", 0.4145, 0.102, 0.7811], ["N", "2a", 0.4365, 0.6306, 0.5789], ["S", "2a", 0.2478, 0.0354, 0.8349]], "relaxed_in": "r²SCAN+rVV10", "starting_structure": "a measured one from the Crystallography Open Database"}, "ground_state": {"method": "r²SCAN+rVV10", "program": "dft", "energy_above_hull_meV_per_atom": 344, "magnetic_order": "none"}, "notes_on_the_results": {"notes": ["Without the coupling, neither edge is a threefold level that lies clear of the other bands, so no split-off energy is given.", "Spins at the valence edge: the band's two branches lie within 1 meV of each other. Near the zone-boundary point k = (0.5, 0, 0) they have no splitting that is linear in k, or one with a coefficient under 0.05 eV Å.", "Spins at the conduction edge: the band's two branches lie within 1 meV of each other. Near the zone-boundary point k = (0.5, 0, 0) they have no splitting that is linear in k, or one with a coefficient under 0.05 eV Å.", "The remaining notes are on the crystal's structure and ground state.", "Its volume ends 6% smaller than in the measured structure from which it began. The calculation leaves out thermal and zero-point expansion.", "In our tests on crystals of molecules, so narrow a gap in r²SCAN+rVV10 was typically 25 to 40% narrower than HSE06's, which may itself be too narrow."]}, "run_times": {"this_property": ["r²SCAN single point, 2 runs (68 atoms): 23 s (16 k-points) and 32 s (72 k-points) on 16 vCPUs (Intel Xeon).", "r²SCAN single point with band energies, 2 runs (68 atoms, 16 k-points): 19 s (bands at 5 k-points) and 67 s (bands at 50 k-points) on 16 vCPUs (Intel Xeon).", "r²SCAN+SOC single point with band energies (68 atoms, 16 k-points, with a search for the band edges over many further k-points): 4.4 min on 16 vCPUs (Intel Xeon).", "Together these used 1.8 vCPU-hours."]}}